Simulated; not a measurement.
{"formula": "Tl2CaNb2O7", "space_group": "C2/m", "property": "band gap", "method": {"name": "HSE06, without phonons or spin–orbit coupling, but for the values that name the coupling", "program": "dft", "known_error": "In our tests on 25 oxides of early transition metals to which it gave 2 to 4 eV, HSE06 missed the measured gap, mostly an edge of absorption, by 0.4 eV on average, and was usually too wide."}, "notes": ["The change that spin–orbit coupling makes to the gap is from HSE06 made self-consistent with it.", "Coordinates of k are in the reciprocal axes of the conventional cell."], "values": {"band_gap_eV": 2.46, "gap_type": "indirect", "valence_top_at": "zone-boundary point k = (0.5, 0.5, −0.5)", "conduction_bottom_at": "Γ", "least_direct_gap_eV": 3.4, "least_direct_gap_at": "zone-boundary point k = (0, 0, 0.5)", "band_gap_with_spin_orbit_eV": 2.44, "least_direct_gap_with_spin_orbit_eV": 3.4}, "structure": {"cell": {"a": 5.611, "b": 5.578, "c": 11.419, "beta": 100.61}, "sites": [["Tl", "4i", 0.1894, 0, 0.3949], ["Ca", "2a", 0, 0, 0], ["Nb", "4i", 0.4168, 0, 0.818], ["O", "2b", 0, 0.5, 0], ["O", "4i", 0.38, 0, 0.652], ["O", "8j", 0.1931, 0.2536, 0.8385]], "relaxed_in": "r²SCAN+rVV10", "starting_structure": "a calculated one from the Alexandria database"}, "ground_state": {"method": "r²SCAN+rVV10", "program": "dft", "energy_above_hull_meV_per_atom": 18, "band_gap_eV": 1.78, "band_gap_with_spin_orbit_eV": 1.77, "magnetic_order": "none"}, "run_times": {"this_property": ["HSE06 single point with band energies, 2 runs (12 atoms): 10 s (30 k-points, bands at 1 k-point) and 16 s (64 k-points, bands at 2 k-points) on 16 vCPUs (Intel Xeon).", "HSE06+SOC single point with band energies (12 atoms, 30 k-points, bands at 1 k-point): 71 s on 16 vCPUs (Intel Xeon).", "Together these used 26 vCPU-minutes."]}}